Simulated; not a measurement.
{"series": "Knocking Cu, kicked with one shared ligand, off bare Cu(111), along the normal, after a modification (added Br)", "what_changes": "the coverage, and with it the site", "about": "These values are gathered from the members' own records, and the series may have further members that aren't given here. A pair of members is compared in the methods that have both. The methods disagree on it if two put it in opposite orders, each by more than any stated margin, and it's otherwise too close to tell if one is within that margin. Signs are counted likewise. A percentage is null where the mean size is within the margin. Agreement between methods doesn't show that they're right.", "quantities": [{"quantity": "the least kick that takes it off, in eV", "methods_and_checks": ["Molecular dynamics in r²SCAN in VASP, on few k-points, with each threshold found to within 3%. Where surfaces are compared, each has one site, chosen for its few bonds to the host, and beside a foreign atom if any is. It needn't be the easiest site. A group's atoms all get the same velocity, and the threshold for a recoil of just one of them could be quite different. A sample was searched again in other functionals. Three thresholds in r²SCAN were checked against electron-beam damage. A threshold's largest part is the energy to free an atom, which was checked by 24 elements' cohesive energies, without zero-point or spin–orbit terms. In r²SCAN those are a mean of 0.36 eV (6%) off, and the differences between elements 0.51 eV (25%), of which 94% have the right sign. The three thresholds meet the marks that were set beforehand, but those differences miss theirs, of 20%, so a comparison between elemental solids is rough."], "members": [{"member": "1 in the cell, or 1.5 per nm²: CuBr from atom 54, with 11 bonds to Cu", "r²SCAN": 5.06}, {"member": "3 in the cell, or 4.6 per nm²: CuBr from atom 51, with 11 bonds to Cu", "r²SCAN": 4.99}, {"member": "4 in the cell, or 6.1 per nm²: CuBr from atom 30, with 11 bonds to Cu", "r²SCAN": 6.07}, {"member": "6 in the cell, or 9.1 per nm²: CuBr from atom 54, with 12 bonds to Br and Cu", "r²SCAN": 6.82}, {"member": "9 in the cell, or 13.7 per nm²: CuBr from atom 51, with 4 bonds to Br and Cu", "note": "A kick of 5.543 eV lifted a chain or cluster that spans the cell. Every cell is kicked alike, so a lone recoil wouldn't do that, and this cell is too small to give its threshold. Its own record lists doubts."}]}, {"quantity": "the frozen removal energy, in eV", "methods_and_checks": ["In VASP, on few k-points. The energy to take the kicked atoms far away with every atom frozen, theirs and the slab's, as single points on the r²SCAN structure. The slab and the free atoms are each neutral, and each the lowest that a few starting spins led to. The other methods start from r²SCAN's electronic states, and only rVV10 has long-range dispersion. Nothing relaxes, so it's more than a desorption energy. It can't be measured."], "members": [{"member": "1 in the cell, or 1.5 per nm²: CuBr from atom 54, with 11 bonds to Cu", "r²SCAN": 4.89, "r²SCAN+rVV10": 5.32, "PBEsol": 5.12, "RPBE": 3.29}, {"member": "3 in the cell, or 4.6 per nm²: CuBr from atom 51, with 11 bonds to Cu", "r²SCAN": 4.84, "r²SCAN+rVV10": 5.31, "PBEsol": 5.06, "RPBE": 3.18}, {"member": "4 in the cell, or 6.1 per nm²: CuBr from atom 30, with 11 bonds to Cu", "r²SCAN": 4.74, "r²SCAN+rVV10": 5.24, "PBEsol": 4.97, "RPBE": 3.04}, {"member": "6 in the cell, or 9.1 per nm²: CuBr from atom 54, with 12 bonds to Br and Cu", "r²SCAN": 4.28, "r²SCAN+rVV10": 4.82, "PBEsol": 4.64, "RPBE": 2.44}, {"member": "9 in the cell, or 13.7 per nm²: CuBr from atom 51, with 4 bonds to Br and Cu", "note": "Its own record lists doubts.", "r²SCAN": 3.75, "r²SCAN+rVV10": 4.14, "PBEsol": 3.9, "RPBE": 2.47}], "agreement": {"margin": 0.1, "all methods": {"on_each_member's_sign": {"agree": 5, "disagree": 0}, "on_each_pair's_order": {"agree": 6, "disagree": 0, "too_close_to_tell": 4}}, "r²SCAN+rVV10 against r²SCAN": {"on_each_member's_sign": {"agree": 5, "disagree": 0}, "on_each_pair's_order": {"agree": 7, "disagree": 0, "too_close_to_tell": 3}, "mean_difference": 0.466, "mean_absolute_difference_as_percent_of_the_mean_size": 10.4, "mean_absolute_difference_in_changes_between_members_as_percent_of_their_mean_size": 13.0}, "PBEsol against r²SCAN": {"on_each_member's_sign": {"agree": 5, "disagree": 0}, "on_each_pair's_order": {"agree": 8, "disagree": 0, "too_close_to_tell": 2}, "mean_difference": 0.238, "mean_absolute_difference_as_percent_of_the_mean_size": 5.3, "mean_absolute_difference_in_changes_between_members_as_percent_of_their_mean_size": 15.1}, "RPBE against r²SCAN": {"on_each_member's_sign": {"agree": 5, "disagree": 0}, "on_each_pair's_order": {"agree": 7, "disagree": 0, "too_close_to_tell": 3}, "mean_difference": -1.62, "mean_absolute_difference_as_percent_of_the_mean_size": 35.9, "mean_absolute_difference_in_changes_between_members_as_percent_of_their_mean_size": 43.0}}}]}